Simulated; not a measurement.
{"formula": "MgCd4Te5", "space_group": "R3m", "property": "point defect", "of": {"defect": "Cd vacancy", "site": ["Cd", "3a", 0, 0, 0.1998]}, "method": {"name": "HSE06 supercell at one k-point, with the atoms held where r²SCAN+rVV10 left them after a search in PBEsol, and corrected for its size", "program": "VASP 6.6.1, with our DFT code for the band gap and the permittivities, and pydefect 0.10.1 for the correction", "known_error": "This sort of defect wasn't checked systematically, but donors' levels deeper than 0.1 eV were 0.3 eV from measured ones on average, and anion vacancies' 0.5 eV; it binds localised holes less deeply than our study in r²SCAN, by up to 2 eV in the widest gaps."}, "notes": ["Charges from +4 to −2 were calculated, in a supercell of 70 atoms whose images lie 12.2 Å apart. There, at one mean-value k-point, away from Γ, VASP relaxed 34 defect structures with PBEsol, and then, with r²SCAN+rVV10, the best at each charge that the defect held. A relaxation stops, often at its first step in the second functional, once it is predicted to gain under 4 meV more in the first or 8 meV in the second, and that gain is counted. One that runs out of steps may have up to 50 meV left. The size correction (after Kumagai and Oba) uses a static permittivity of 9.6 to 9.8 by axis. Of three sites it is on the one that is lowest at a charge of −2, by 0.06 and 0.09 eV in PBEsol. Its other charges were started only there, and on another site its levels may differ. Of the four sites that Cd has, only three were calculated.", "The remaining notes are on the crystal's structure and ground state.", "The gap in r²SCAN+rVV10 is typically 20 to 30% too narrow, by our tests.", "With spin–orbit coupling a gap in r²SCAN+rVV10 is usually too narrow, so it needn't be nearer the real one than the gap without."], "caution": "Some of these results are doubtful; see the notes after them.", "values": {"host_band_gap_eV": 1.78, "stable_charges": [2, 0, -2], "further_charges_may_be_stable": true, "transition_levels": [{"charges": "+2/0", "above_valence_band_eV": 0.29, "below_conduction_band_eV": 1.49}, {"charges": "0/-2", "above_valence_band_eV": 0.67, "below_conduction_band_eV": 1.12}]}, "structure": {"cell": {"a": 4.601, "c": 56.287}, "sites": [["Mg", "3a", 0, 0, 0], ["Cd", "3a", 0, 0, 0.1998], ["Cd", "3a", 0, 0, 0.3991], ["Cd", "3a", 0, 0, 0.6001], ["Cd", "3a", 0, 0, 0.7995], ["Te", "3a", 0, 0, 0.1496], ["Te", "3a", 0, 0, 0.3488], ["Te", "3a", 0, 0, 0.5499], ["Te", "3a", 0, 0, 0.7493], ["Te", "3a", 0, 0, 0.9504]], "relaxed_in": "r²SCAN+rVV10", "starting_structure": "a calculated one from the Alexandria database"}, "ground_state": {"method": "r²SCAN+rVV10", "program": "our DFT code", "energy_above_hull_meV_per_atom": 1, "magnetic_order": "none"}, "notes_on_the_results": {"notes": ["VASP then ran HSE06 on seven of the defect's structures and on the perfect cell, with the atoms held. Those are the states that were stable in r²SCAN or might become so, and the hybrid hasn't tested any other charge. The valence-band top is the perfect cell's highest level, moved by r²SCAN's step from its k-point to the true top, and the gap of 1.8 eV is HSE06's by our DFT code. These values leave out spin–orbit coupling, which narrows the ground state's gap by 0.26 eV.", "As the Fermi level rises through the gap, the defect's charge goes from +2 to 0, then −2. (+2/0) lies 0.29 eV above the valence-band top and 1.49 eV below the conduction-band bottom. It takes more than one electron at once (negative U), and there the charge +1 lies 0.40 eV higher. (0/−2) lies 0.67 eV above the valence-band top and 1.12 eV below the conduction-band bottom. It takes more than one electron at once, but there the charge −1 lies 0.00 eV higher, so near that a negative U isn't shown.", "Counting from the valence-band top, the study from r²SCAN+rVV10's energies, in the same gap, has (+2/0) at 0.12 eV; (0/−1) unsettled at 0.17 eV; (−1/−2) at 0.86 eV. That study's energy at a charge of −1 isn't plain r²SCAN's, whose self-interaction tends to spread a carrier. The trapped hole's energy is taken from its orbital, as calculated in the same structure without that carrier.", "At a charge of −2, its 4 nearest Te (at first 2.82 Å away) move about 0.3 Å inwards. At a charge of 0, its 4 nearest Te (at first 2.82 Å away) move by 0.3 to 0.7 Å inwards, and two Te have formed a bond of 2.84 Å. At a charge of +2, one Te atom nearby moves 3.5 Å, into the empty site, and then has 3 Te at 2.93 to 2.96 Å.", "With self-interaction taken out, the study in r²SCAN traps a hole 0.86 eV from the valence-band top, at a charge of −1. Methods can differ by half an eV or more on such a carrier, even on one structure.", "At a charge of 0 or above, the vacancy's holes can bond the anions around it in many ways. So further starting structures brought those anions together, or moved one towards the empty site. The most promising new structures, if any, were also relaxed in r²SCAN+rVV10, and count where it finds them clearly lower. A still lower one isn't ruled out. That near the valence-band top, and at so high a charge, (+2/0) may not lie in the gap at all, given the error of the correction for the cell's size.", "At a charge of +2 it has in effect become Te on Cd's site beside a vacancy of Te. No barrier to that change was calculated, so a plain vacancy may persist, with other levels. Only the nearest neighbours are listed, so longer bonds may be left out."]}, "run_times": {"this_property": ["Our DFT code, r²SCAN single point, 2 runs (10 atoms): 10 s (25 k-points) and 19 s (128 k-points) on 4 vCPUs (AMD EPYC).", "Our DFT code, r²SCAN single point with band energies, 3 runs (10 atoms): from 15 s (25 k-points, bands at 7 k-points) to 30 s (64 k-points, bands at 4 k-points) on 4 vCPUs, summing to 71 s.", "Our DFT code, HSE06 single point (10 atoms, 49 k-points): 62 s on 16 vCPUs (AMD EPYC).", "Our DFT code, r²SCAN DFPT Γ-point phonons, permittivity and Born charges with their ground state (10 atoms, 100 k-points, further k-points of its own for the field's response): 2.1 min on 16 vCPUs (AMD EPYC).", "pydefect, finite-size charge corrections, 50 runs: 2 to 6 s each on 4 vCPUs, summing to 2.1 min.", "Its runs, timed or not, include those on the perfect crystal, and the semilocal search for the defect's structures."]}}